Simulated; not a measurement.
{"formula": "ScCrIr4Ga2", "space_group": "P4/mmm", "property": "orbital make-up of the electronic states", "method": {"name": "r²SCAN, with Löwdin's projections of the states", "program": "our DFT code", "known_error": "In our tests on 61 crystals, our DFT code and VASP agreed within 0.05 eV on a centre and 1 point on a share nine times in ten, but another choice of orbitals often changes a share by 10 to 60% of itself, and typically moves a centre by 0.1 eV, or by 0.3 for an early metal's d and 0.7 for a metal's p."}, "notes": ["Our DFT code projects the states on free atoms' orbitals, made orthogonal by Löwdin's method, and our own script averages over energy, so counts and shares are approximate.", "A shell's centre is the mean energy of the middle 80% of its filled states, over all its element's atoms, and its marks are the means around their 10% and 90% points. Its count includes its share of the bonds, so a formally empty shell has one too.", "Energies are from the Fermi level, and states are counted down to −12 eV, or −17 for Sc 3d, Cr 3d, Ga 4s and Ga 4p. A shell may have gaps between its marks, so its centre is a mean and needn't be a level. Weight in a distant band can pull a mark far out, and the centre too.", "Densities of states are of both spins, and are converged to about 5%, except beside narrow peaks and in dips. Those at the Fermi level are averaged over about 0.1 eV, so beside a steep edge they take in its tail.", "The rest of the states lies in shells that aren't named, such as most elements' outer s, or in no orbital, as between the atoms. Most metals' empty p shells aren't projected on, so their neighbours' counts and shares take in part of that weight.", "The d shell of Sc is wide enough to take in part of the neighbours' states, so its weight in the filled states and at the Fermi level can be too high.", "These states are calculated without spin–orbit coupling, which would split Ir 5d.", "The remaining notes are on the crystal's structure and ground state.", "r²SCAN can give a metal moments that are too large, or that the real one lacks, and can choose the wrong order."], "structure": {"cell": {"a": 4.176, "c": 6.614}, "sites": [["Sc", "1a", 0, 0, 0], ["Cr", "1d", 0.5, 0.5, 0.5], ["Ir", "4i", 0, 0.5, 0.2663], ["Ga", "1b", 0, 0, 0.5], ["Ga", "1c", 0.5, 0.5, 0]], "relaxed_in": "r²SCAN", "starting_structure": "a calculated one from the Open Quantum Materials Database"}, "values": {"filled_shells": {"Sc 3d": {"electrons_per_atom": 1.9, "centre_eV": -2.96, "lower_mark_eV": -6.3, "upper_mark_eV": -0.8}, "Cr 3d": {"electrons_per_atom": 4.9, "centre_eV": -2.39, "lower_mark_eV": -5.3, "upper_mark_eV": -0.7}, "Ir 5d": {"electrons_per_atom": 8.0, "centre_eV": -3.08, "lower_mark_eV": -5.3, "upper_mark_eV": -1.2}, "Ga 4s": {"electrons_per_atom": 1.2, "centre_eV": -7.63, "lower_mark_eV": -9.6, "upper_mark_eV": -1.8}, "Ga 4p": {"electrons_per_atom": 2.4, "centre_eV": -4.29, "lower_mark_eV": -6.9, "upper_mark_eV": -1.2}}, "states_at_the_fermi_level_per_eV_per_atom": 0.33, "mean_states_per_eV_per_atom_in_ranges_from_the_fermi_level": {"−1.5 to 0 eV": 0.69, "−0.3 to 0 eV": 0.42, "0 to 0.3 eV": 0.26, "0 to 1.5 eV": 0.38}, "shares_at_the_fermi_level_percent": {"Ir 5d": 62, "Cr 3d": 17, "Ga 4p": 8, "Sc 3d": 5, "Ga 4s": 1, "the rest": 8}, "states_at_the_fermi_level_per_eV_per_atom_of_its_element": {"Sc 3d": 0.13, "Cr 3d": 0.44, "Ir 5d": 0.41, "Ga 4s": 0.012, "Ga 4p": 0.11}}, "ground_state": {"method": "r²SCAN", "program": "our DFT code", "energy_above_hull_meV_per_atom": 0, "magnetic_order": "antiferromagnetic"}, "notes_on_the_results": {"notes": ["Within 1.5 eV of the Fermi level the density of states, per eV and atom and averaged over about 0.1 eV, is highest (1.07) at the lower end of that range. Within 1.5 eV of the Fermi level it is lowest (0.21) at −0.45 eV."]}, "run_times": {"this_property": ["Our DFT code, r²SCAN single point with density of states (16 atoms, 7×7×7 k-mesh, 12×12×12 k-mesh for the density of states, spin-polarised): 89 s on 16 vCPUs (AMD EPYC)."]}}